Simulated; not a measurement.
{"formula": "HfIrAl", "space_group": "Cmcm", "property": "plasma frequency and Fermi velocity", "method": {"name": "r²SCAN", "program": "The DFT code and BoltzTraP2 26.3.1", "known_error": "In our tests on 28 metals, its plasma frequencies missed the measured ones by 13% in the median and were mostly too high, most of all in the magnets Fe and FeSn, at 1.7 and 2.6 times the measured."}, "notes": ["BoltzTraP2 interpolated the bands from 345 irreducible k-points. The sums over the Fermi surface are at 300 K, without spin–orbit coupling. The plasma frequency is Drude's, unscreened. All electrons are taken to have one mean free path λ, which isn't calculated. Correlations that make electrons heavier are left out."], "caution": "The crystal's structure or ground state is in some doubt; see the notes after the results.", "structure": {"cell": {"a": 4.173, "b": 9.372, "c": 5.214}, "sites": [["Hf", "4c", 0, 0.2899, 0.25], ["Ir", "4c", 0, 0.5957, 0.25], ["Al", "4a", 0, 0, 0]], "relaxed_in": "r²SCAN", "starting_structure": "a calculated one from the Alexandria database"}, "values": {"plasma_frequency_eV": 4.18, "rms_fermi_velocity_1e5_m_per_s": 5.19, "resistivity_times_mean_free_path_1e-16_ohm_m2": 16.0, "lowest_plasma_frequency_eV": 3.81, "highest_plasma_frequency_eV": 4.58, "resistivity_times_mean_free_path_along_best_axis_1e-16_ohm_m2": 14.4, "resistivity_times_mean_free_path_along_worst_axis_1e-16_ohm_m2": 19.3}, "ground_state": {"method": "r²SCAN", "program": "dft", "energy_above_hull_meV_per_atom": 15, "magnetic_order": "none"}, "notes_on_the_results": {"notes": ["The plasma frequency is 4.58 eV along a, 4.11 along b and 3.81 along c, with a root mean square of 4.18. On their own k-mesh, these sums have 0.42 states per eV and atom at the Fermi level.", "The resistivity times λ is 14.4 × 10⁻¹⁶ Ω m² along a, 15.1 along b and 19.3 along c, with a harmonic mean of 16.0.", "The remaining notes are on the crystal's structure and ground state.", "The crystal lies 15 meV per atom above another structure of this formula, one from OQMD in space group Pnma."]}, "run_times": {"this_property": ["r²SCAN single point with band energies (6 atoms, 480 k-points, bands at 136 k-points): 15 s on 4 vCPUs (AMD EPYC).", "r²SCAN single point with band energies, 2 runs (6 atoms, 480 k-points): 12 s (bands at 345 k-points) and 12 s (bands at 320 k-points) on 16 vCPUs.", "BoltzTraP2, band interpolation and Boltzmann transport, 2 runs (6 atoms, 4 bands): 7 s (136 irreducible k-points) and 7 s (345 irreducible k-points) on 4 vCPUs (AMD EPYC).", "Together these used 8.3 vCPU-minutes."]}}